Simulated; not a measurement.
{"formula": "RbH", "space_group": "Fm-3m", "property": "spin–orbit splittings at the band edges", "method": {"name": "r²SCAN with spin–orbit coupling", "program": "dft", "known_error": "In our tests on 11 semiconductors with no atom heavier than tellurium, r²SCAN's split-off energies were typically 5% under the measured ones (in Carrier and Wei, arXiv:cond-mat/0403409), while its gaps are usually too narrow, and its spin splittings have had only one test against measurement (Sakano et al., arXiv:1205.3005)."}, "notes": ["The bands, and so the gap, were made self-consistent with spin–orbit coupling, with no atom moved.", "The crystal has an inversion, which with time reversal keeps every level twofold, so no band's spins are split.", "The remaining notes are on the crystal's structure and ground state.", "The gap in r²SCAN+rVV10 is typically 20 to 30% too narrow, by our tests."], "caution": "The crystal's structure or ground state is in some doubt; see the notes after the results.", "structure": {"cell": {"a": 5.948}, "sites": [["Rb", "4a", 0, 0, 0], ["H", "4b", 0.5, 0.5, 0.5]], "relaxed_in": "r²SCAN+rVV10", "starting_structure": "a measured one, of the deuterated compound, from the Crystallography Open Database"}, "values": {"r²SCAN_gap_without_the_coupling_eV": 3.31, "r²SCAN_gap_with_the_coupling_eV": 3.31, "valence_top_at": "L", "conduction_bottom_at": "L", "valence_spin_splitting_meV": 0, "valence_spin_splitting_coefficient_α_eV_Å": 0, "conduction_spin_splitting_meV": 0, "conduction_spin_splitting_coefficient_α_eV_Å": 0}, "measured": ["Measured: band gap 4.91 eV (powder, optical transmission).", "Measured: optical gap 4.91 eV (at an unstated temperature, by optical transmission)."], "ground_state": {"method": "r²SCAN+rVV10", "program": "dft", "energy_above_hull_meV_per_atom": 0, "magnetic_order": "none"}, "notes_on_the_results": {"notes": ["Without the coupling, neither edge is a threefold level that lies clear of the other bands, so no split-off energy is given.", "The remaining notes are on the crystal's structure and ground state.", "Learned potentials relaxed some other structures of this formula and put them higher, and DFT didn't calculate them, so one may still be lower."]}, "run_times": {"this_property": ["r²SCAN single point, 2 runs (2 atoms): 3 s (6×6×6 k-mesh) and 4 s (9×9×9 k-mesh) on 4 vCPUs (AMD EPYC).", "r²SCAN single point with band energies, 2 runs (2 atoms, 6×6×6 k-mesh): 4 s (bands at 47 k-points) and 4 s (bands at 3 k-points) on 4 vCPUs.", "r²SCAN+SOC single point with band energies (2 atoms, 6×6×6 k-mesh, with a search for the band edges over many further k-points): 8 s on 4 vCPUs (Intel Xeon).", "Together these used 92 vCPU-seconds."]}}